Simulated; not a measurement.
{"formula": "Sc8Co2Sn", "space_group": "C2/m", "property": "electric field gradients and quadrupole couplings", "method": {"name": "r²SCAN", "program": "dft", "known_error": "In our tests on 74 crystals, none a known magnet or with a U, 83 quadrupole couplings lay typically 10% from the measured ones, but small ones can be far off, and in four salts with nearly degenerate d orbitals Fe's Mössbauer splittings were mostly 1.6 to 3 times too large."}, "notes": ["The gradients are for atoms at rest. Vzz is the tensor's principal value of largest size. A coupling is the size of eQVzz/h, for the isotope's tabulated quadrupole moment Q (Stone, IAEA, INDC(NDS)-0833, 2021). A site's number counts its element's sites in the structure's order.", "Spin–orbit coupling is left out, which can move the gradients at and beside Sn. In our tests it moved some heavy elements' by next to nothing, and Bi's in Bi₂Se₃ by over half.", "The gradients are those of the magnetic state, whose order, uneven filling of the orbitals or slight distortion can give a site a gradient or an asymmetry that the structure's symmetry forbids. Where it makes a site's atoms differ, the largest is given. An NQR line leaves out the hyperfine field of that order, which would split it.", "The remaining notes are on the crystal's structure and ground state.", "r²SCAN puts the magnetic metals Cr, Fe and Co too low in energy beside many of their compounds, so one that has been made can seem unstable, most of all where that element is among its competing phases.", "r²SCAN can give a metal moments that are too large, or that the real one lacks, and can choose the wrong order."], "caution": "Some of these results are doubtful; see the notes after them.", "values": {"sites": {"Sc1": {"Vzz_1e21_V_per_m2": -4.42, "asymmetry": 0.84, "Vzz_axis": "along c", "isotope": "45Sc", "quadrupole_coupling_size_MHz": 23.5, "highest_NQR_line_MHz": 4.66}, "Sc2": {"Vzz_1e21_V_per_m2": 3.17, "asymmetry": 0.62, "Vzz_axis": "at 74° to its shortest bond (to Co)", "isotope": "45Sc", "quadrupole_coupling_size_MHz": 16.9, "highest_NQR_line_MHz": 3.47}, "Sc3": {"Vzz_1e21_V_per_m2": -4.67, "asymmetry": 0.71, "Vzz_axis": "at 54° to its shortest bond (to Co)", "isotope": "45Sc", "quadrupole_coupling_size_MHz": 24.9, "highest_NQR_line_MHz": 5.04}, "Co": {"Vzz_1e21_V_per_m2": 5.08, "asymmetry": 0.51, "isotope": "59Co", "quadrupole_coupling_size_MHz": 51.6, "highest_NQR_line_MHz": 10.8}, "Sn": {"Vzz_1e21_V_per_m2": 6.31, "asymmetry": 0.31}}}, "structure": {"cell": {"a": 8.218, "b": 12.309, "c": 4.792, "beta": 103.12}, "sites": [["Sc", "4g", 0, 0.2523, 0], ["Sc", "4i", 0.3881, 0, 0.2003], ["Sc", "8j", 0.1974, 0.132, 0.5756], ["Co", "4h", 0, 0.3119, 0.5], ["Sn", "2a", 0, 0, 0]], "relaxed_in": "r²SCAN", "starting_structure": "a calculated one from the Alexandria database"}, "ground_state": {"method": "r²SCAN", "program": "dft", "energy_above_hull_meV_per_atom": 85, "magnetic_order": "antiferromagnetic"}, "notes_on_the_results": {"notes": ["At Co and Sn, a coarser mesh of k-points may change the gradient by up to a quarter, or by 0.04 × 10²¹ V/m² where it is small.", "Where the asymmetry is near 1, Vzz's sign and axis say little."]}, "run_times": {"this_property": ["r²SCAN single point with electric field gradients, 2 runs (22 atoms, spin-polarised): 1.8 min (198 k-points) and 3.4 min (416 k-points) on 16 vCPUs (AMD EPYC)."]}}